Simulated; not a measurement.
{"formula": "MgMnB2O5", "space_group": "P-1", "property": "magnetic ordering temperature, exchange couplings and magnons", "method": {"name": "r²SCAN+U (U = 1.7 eV on Mn) fit to collinear orders' energies, with a classical Monte Carlo", "program": "The DFT code and UppASD 6.0.2", "known_error": "On oxides and fluorides with a U it was mostly too low, and came within a quarter of the measured ordering temperature for 7 of 9 in our first test but only 1 of 11 in a second, where it gave 0.1 to 2 times the measured one, and it was far too high for a ferromagnetic iodide."}, "notes": ["The couplings are from the energies of collinear orders, with the relaxed crystal held. 17 runs were made, in cells of up to 36 atoms. The k-meshes have 24 to 48 points.", "The Curie–Weiss temperature is much rougher than an ordering temperature, and can have the wrong sign where couplings compete.", "A coupling's neighbours are the number of such pairs that an atom of its first site has, on average.", "The model lacks the coupling between spins two steps apart along a row of neighbours that repeats every 3.18 Å. Where other fits of ours had such a coupling, it made 23 of 149 otherwise stable orders unstable, so a spiral isn't ruled out for the crystal.", "With the same couplings, quantum spins S would have mean-field and Curie–Weiss temperatures (S + 1)/S times as large as these classical ones.", "With a U the couplings and magnons may still be too strong. Classical spins order too low, which can hide that in the temperature.", "The remaining notes are on the crystal's structure and ground state.", "In our tests on oxides of divalent Mn or Ni, the gap in r²SCAN with a U was mostly too narrow, by up to 1.8 eV.", "r²SCAN+U can choose the wrong magnetic order, or give one to a crystal that really has none."], "caution": "Some of these results are doubtful; see the notes after them.", "values": {"neel_temperature_K": null, "mean_field_temperature_K": 57, "curie_weiss_temperature_K": -61, "model_keeps_the_order": true, "magnon_bandwidth_meV": 6.1, "fastest_magnon_speed_km_per_s": 2.8, "mean_spins_with_what_they_induce_μB": {"Mn": 5.0}, "chief_couplings": [{"pair": "Mn–Mn", "distance_Å": 3.18, "neighbours": 2, "spins": "opposed", "J_meV": -7.16}, {"pair": "Mn–Mn", "distance_Å": 4.08, "neighbours": 1, "spins": "opposed", "J_meV": -0.39}, {"pair": "Mn–Mn", "distance_Å": 4.16, "neighbours": 1, "spins": "parallel", "J_meV": -0.18}, {"pair": "Mn–Mn", "distance_Å": 4.42, "neighbours": 1, "spins": "opposed", "J_meV": -0.16}, {"pair": "Mn–Mn", "distance_Å": 4.5, "neighbours": 1, "spins": "parallel", "J_meV": -0.29}, {"pair": "Mn–Mn", "distance_Å": 6.18, "neighbours": 2, "spins": "opposed", "J_meV": -0.15}, {"pair": "Mn–Mn", "distance_Å": 6.85, "neighbours": 3, "spins": "33% opposed", "J_meV": -0.01}]}, "structure": {"cell": {"a": 3.18, "b": 6.181, "c": 9.411, "alpha": 104.24, "beta": 89.98, "gamma": 92.13}, "sites": [["Mg", "2i", 0.2316, 0.3699, 0.0987], ["Mn", "2i", 0.2527, 0.7826, 0.6375], ["B", "2i", 0.3168, 0.3196, 0.6536], ["B", "2i", 0.3256, 0.8793, 0.165], ["O", "2i", 0.2117, 0.0905, 0.174], ["O", "2i", 0.2432, 0.2822, 0.5085], ["O", "2i", 0.2644, 0.52, 0.7512], ["O", "2i", 0.2645, 0.6953, 0.0519], ["O", "2i", 0.4681, 0.1407, 0.7044]], "relaxed_in": "r²SCAN+U (U = 1.7 eV on Mn)", "starting_structure": "a calculated one from the Materials Project"}, "ground_state": {"method": "r²SCAN+U", "program": "dft", "energy_above_hull_meV_per_atom": 0, "magnetic_order": "antiferromagnetic"}, "notes_on_the_results": {"notes": ["They are fitted to E = −Σ J e·e over pairs of unit vectors, so a positive J favours parallel spins. There are 8 couplings, out to 6.8 Å, which take in those of longer bonds. The fit has no separate term for 5 bonds within that reach. The fit misses the energies by 0.00 meV per spin, where those energies span 15 meV per spin.", "All of one atom's couplings add up to: Mn +14.7 meV. In such a sum each counts as positive where it favours this order. In the model, parallel spins lie 15 meV per spin above this order, with the structure held.", "This order isn't quite stable in the model, but cooling it in UppASD finds nothing that is lower by a thousandth of its energy.", "In a classical Monte Carlo (UppASD) it orders at 11 K, against 57 K in mean field. Its couplings of over a twentieth of the strongest join the spins only into chains. The Monte Carlo's figure then rests on what little holds the order together, and on the shape of the sample that was simulated, so it isn't given as a value. Whether and where the real crystal orders would also depend on quantum fluctuations and on the anisotropy, which is left out.", "The magnons are from linear spin-wave theory without anisotropy. The long waves' speed in the slowest direction couldn't be settled."]}, "run_times": {"this_property": ["r²SCAN+U single point, 17 runs (spin-polarised): from 7 s (36 atoms, 24 k-points) to 15 s (36 atoms, 32 k-points) on 16 vCPUs (AMD EPYC), summing to 3.2 min.", "UppASD, classical Heisenberg Monte Carlo temperature scan with the model's ground state and spin waves (4 spins and 22 couplings per cell, supercells of some thousands of spins): 32 s on 16 vCPUs (AMD EPYC).", "Together these used 59 vCPU-minutes."]}}